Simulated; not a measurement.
{"formula": "Sr3YCoO6", "space_group": "R-3c", "property": "phonon spectrum", "method": {"name": "harmonic phonons by finite displacements in r²SCAN+U", "program": "The DFT code for the forces and phonopy 4.13 for the interpolation, with our own scripts for the force constants and sums", "known_error": "In our tests of r²SCAN on insulators without moments, the highest optical frequency at Γ, without any longitudinal shift, was typically 1.3% from the measured one (91 crystals) and the entropy at 298 K 1.2% (62), with nine in ten within about 6 and 4%, but one soft polar mode was 30% too low."}, "notes": ["The force constants are from frozen waves at 4 distinct wavevectors, on a superlattice that is at least 13 Å across.", "The LO–TO splitting is from Born charges and ε∞ found by perturbation theory with r²SCAN+U.", "The optical frequencies at Γ are without the shift of the longitudinal modes.", "The sums over the modes are given whether or not the crystal survives to each temperature, and leave out anharmonicity and thermal expansion.", "An instability between the calculated wavevectors could be missed, as could a weak one to a uniform strain.", "The Debye temperature is that of a Debye spectrum with the same mean frequency, and can lie far from the usual one, which rests on the sound waves.", "The dispersion's lines are in the reciprocal axes of the conventional cell, and run from Γ up to the wave that doubles the primitive cell. A point with * is interpolated, which is least sure for the lowest branches, and can make a real mode imaginary. At ζ = 0 the longitudinal modes have their shift for that direction.", "Wavevectors q are in the reciprocal axes of the conventional cell.", "The remaining notes are on the crystal's structure and ground state.", "In a compound of low-spin Fe, Co or Ni without moments, the gap in r²SCAN+U can be too wide as well as too narrow."], "values": {"has_imaginary_modes": false, "highest_frequency_cm-1": 591, "optical_frequencies_at_gamma_cm-1": [113, 113, 122, 122, 126, 126, 127, 129, 129, 149, 158, 165, 165, 167, 167, 174, 191, 191, 193, 193, 213, 216, 216, 220, 220, 232, 250, 269, 274, 295, 298, 298, 307, 345, 345, 363, 363, 375, 375, 388, 388, 396, 396, 416, 427, 427, 428, 428, 450, 456, 456, 458, 464, 478, 478, 491, 491, 509, 519, 519, 532, 576, 585], "highest_longitudinal_frequency_at_gamma_cm-1": 590, "frequencies_at_zone_boundary_cm-1": {"q = (1/2, 0, 1/2)": [77, 77, 88, 88, 124, 124, 130, 130, 135, 135, 140, 140, 142, 142, 152, 152, 167, 167, 181, 181, 190, 190, 206, 206, 212, 212, 218, 218, 222, 222, 292, 292, 308, 308, 322, 322, 328, 328, 378, 378, 381, 381, 388, 388, 396, 396, 406, 406, 431, 431, 442, 442, 455, 455, 468, 468, 491, 491, 498, 498, 521, 521, 563, 563, 581, 581], "q = (0, 1/2, 1)": [94, 100, 107, 109, 112, 115, 117, 118, 128, 131, 140, 141, 142, 154, 162, 162, 164, 164, 173, 191, 192, 194, 199, 200, 203, 206, 213, 225, 238, 247, 278, 283, 295, 298, 298, 312, 325, 350, 369, 380, 381, 385, 387, 391, 396, 400, 409, 411, 412, 418, 438, 445, 447, 456, 472, 474, 483, 504, 510, 520, 529, 529, 535, 561, 582, 586], "q = (0, 0, 3/2)": [116, 116, 120, 120, 120, 120, 130, 130, 130, 130, 141, 141, 141, 141, 148, 148, 173, 173, 187, 187, 187, 187, 191, 191, 205, 205, 216, 216, 216, 216, 306, 306, 306, 306, 306, 306, 316, 316, 386, 386, 386, 386, 393, 393, 393, 393, 412, 412, 412, 412, 428, 428, 451, 451, 451, 451, 502, 502, 538, 538, 543, 543, 543, 543, 574, 574]}, "dispersion_cm-1": {"(ζ, 0, 0)": {"ζ = 0": [0, 0, 0, 113, 113, 121, 122, 126, 126, 127, 129, 129, 149, 158, 165, 165, 167, 169, 174, 191, 193, 193, 212, 213, 216, 216, 220, 232, 250, 269, 274, 274, 295, 298, 298, 307, 345, 345, 363, 363, 375, 378, 388, 391, 396, 396, 416, 427, 427, 428, 431, 450, 456, 456, 458, 464, 478, 491, 491, 509, 515, 519, 532, 576, 585, 590], "ζ = 3/4*": [94, 95, 99, 103, 118, 122, 123, 127, 132, 133, 135, 141, 144, 155, 155, 157, 161, 169, 172, 191, 193, 195, 197, 198, 200, 209, 209, 229, 238, 244, 281, 283, 291, 299, 299, 312, 335, 342, 371, 380, 383, 385, 387, 389, 395, 396, 406, 409, 420, 432, 432, 450, 451, 453, 455, 464, 491, 505, 514, 523, 524, 533, 534, 571, 573, 584], "ζ = 3/2": [94, 100, 107, 109, 112, 115, 117, 118, 128, 131, 140, 141, 142, 154, 162, 162, 164, 164, 173, 191, 192, 194, 199, 200, 203, 206, 213, 225, 238, 247, 278, 283, 295, 298, 298, 312, 325, 350, 369, 380, 381, 385, 387, 391, 396, 400, 409, 411, 412, 418, 438, 445, 447, 456, 472, 474, 483, 504, 510, 520, 529, 529, 535, 561, 582, 586]}, "(ζ, ζ, 0)": {"ζ = 0": [0, 0, 0, 113, 113, 121, 122, 126, 126, 127, 129, 129, 149, 158, 165, 165, 167, 169, 174, 191, 193, 193, 212, 213, 216, 216, 220, 232, 250, 269, 274, 274, 295, 298, 298, 307, 345, 345, 363, 363, 375, 378, 388, 391, 396, 396, 416, 427, 427, 428, 431, 450, 456, 456, 458, 464, 478, 491, 491, 509, 515, 519, 532, 576, 585, 590], "ζ = 1/3*": [71, 78, 104, 114, 115, 116, 122, 128, 128, 135, 135, 139, 142, 146, 148, 156, 167, 168, 178, 189, 195, 196, 199, 206, 208, 213, 216, 224, 241, 255, 279, 282, 294, 296, 300, 302, 333, 350, 368, 378, 379, 385, 387, 388, 395, 399, 410, 411, 417, 422, 434, 448, 454, 455, 470, 476, 481, 497, 499, 516, 528, 528, 533, 567, 583, 586], "ζ = 1/2": [94, 100, 107, 109, 112, 115, 117, 118, 128, 131, 140, 141, 142, 154, 162, 162, 164, 164, 173, 191, 192, 194, 199, 200, 203, 206, 213, 225, 238, 247, 278, 283, 295, 298, 298, 312, 325, 350, 369, 380, 381, 385, 387, 391, 396, 400, 409, 411, 412, 418, 438, 445, 447, 456, 472, 474, 483, 504, 510, 520, 529, 529, 535, 561, 582, 586]}, "(0, 0, ζ)": {"ζ = 0": [0, 0, 0, 113, 113, 121, 122, 126, 126, 127, 129, 129, 154, 158, 165, 165, 167, 167, 174, 191, 191, 193, 193, 213, 216, 216, 220, 220, 232, 250, 271, 274, 298, 298, 307, 345, 345, 363, 363, 363, 375, 375, 388, 388, 396, 396, 427, 427, 428, 428, 450, 450, 456, 456, 458, 478, 478, 491, 491, 509, 519, 519, 532, 576, 585, 589], "ζ = 3/4*": [76, 76, 112, 114, 114, 118, 118, 126, 127, 127, 134, 144, 147, 155, 159, 159, 167, 167, 188, 188, 190, 190, 193, 204, 204, 204, 206, 213, 230, 230, 292, 294, 294, 300, 311, 325, 335, 335, 375, 375, 384, 384, 389, 389, 393, 393, 404, 404, 426, 440, 440, 452, 452, 455, 460, 460, 490, 499, 499, 514, 524, 548, 549, 549, 583, 584], "ζ = 3/2": [116, 116, 120, 120, 120, 120, 130, 130, 130, 130, 141, 141, 141, 141, 148, 148, 173, 173, 187, 187, 187, 187, 191, 191, 205, 205, 216, 216, 216, 216, 306, 306, 306, 306, 306, 306, 316, 316, 386, 386, 386, 386, 393, 393, 393, 393, 412, 412, 412, 412, 428, 428, 451, 451, 451, 451, 502, 502, 538, 538, 543, 543, 543, 543, 574, 574]}}, "density_of_states": {"bin_width_cm-1": 40, "percent_of_modes": [0, 1, 7, 16, 10, 10, 1, 8, 3, 12, 8, 8, 6, 5, 4]}, "mean_frequency_cm-1": 304, "mean_frequency_by_element_cm-1": {"Sr": 150, "Y": 217, "Co": 312, "O": 394}, "debye_temperature_of_the_mean_frequency_K": 583, "widest_gap_cm-1": 0, "zero_point_energy_meV_per_atom": 56.5, "vibrational_free_energy_meV_per_atom": {"50 K": 56, "100 K": 55, "200 K": 45, "298 K": 27, "600 K": -67, "1000 K": -248}, "vibrational_entropy_J_per_K_mol_atoms": {"50 K": 1.1, "100 K": 5.0, "200 K": 13.9, "298 K": 21.4, "600 K": 37.0, "1000 K": 49.4}, "isochoric_heat_capacity_J_per_K_mol_atoms": {"50 K": 3.0, "100 K": 8.9, "200 K": 16.8, "298 K": 20.4, "600 K": 23.6, "1000 K": 24.5}, "isochoric_specific_heat_at_298_K_J_per_g_K": 0.444, "mean_on_site_force_constant_N_per_m": {"Sr": 127, "Y": 305, "Co": 398, "O": 159}, "rms_displacement_along_one_axis_at_298_K_Å": {"Sr": 0.072, "Y": 0.061, "Co": 0.056, "O": 0.077}, "rms_displacement_along_one_axis_at_0_K_Å": {"Sr": 0.038, "Y": 0.033, "Co": 0.034, "O": 0.055}, "rms_displacement_by_axis_at_298_K_Å": {"Sr": {"c": 0.071, "perpendicular to c": 0.072}, "Y": {"c": 0.055, "perpendicular to c": 0.064}, "Co": {"c": 0.053, "perpendicular to c": 0.058}, "O": {"c": 0.071, "perpendicular to c": 0.079}}}, "structure": {"cell": {"a": 9.689, "c": 11.137}, "sites": [["Sr", "18e", 0.3689, 0, 0.25], ["Y", "6a", 0, 0, 0.25], ["Co", "6b", 0, 0, 0], ["O", "36f", 0.0214, 0.1736, 0.393]], "relaxed_in": "r²SCAN+U (U = 2.3 eV on Co)", "starting_structure": "a guess, made by putting other elements into another crystal's structure, and relaxing or resizing it with learned potentials"}, "ground_state": {"method": "r²SCAN+U", "program": "dft", "energy_above_hull_meV_per_atom": 0, "magnetic_order": "none"}, "notes_on_the_results": {"notes": ["The zone's boundary is listed only where a wave doubles the cell. The softest mode there has 57% of its kinetic energy on Sr, 21% on Y and 15% on O, and moves the atoms mostly perpendicular to c.", "The spectrum has no gap wider than 6 cm⁻¹."]}, "run_times": {"this_property": ["r²SCAN+U single point (22 atoms, 4×4×4 k-mesh): 18 s on 4 vCPUs (AMD EPYC).", "r²SCAN+U single point, 56 runs: from 14 s (22 atoms, 4×4×4 k-mesh) to 80 s (44 atoms, 32 k-points) on 16 vCPUs, summing to 29 min.", "r²SCAN+U DFPT permittivity and Born charges with their ground state (22 atoms, 32 k-points, further k-points of its own for the field's response): 20 s on 16 vCPUs (AMD EPYC).", "phonopy, phonon spectrum and thermal properties from given force constants (22 atoms): 3 s on 4 vCPUs (AMD EPYC).", "phonopy, phonon density of states from given force constants (22 atoms): 3 s on 4 vCPUs (AMD EPYC).", "phonopy, phonon dispersion from given force constants (22 atoms): 2 s on 4 vCPUs (AMD EPYC).", "Together these used 7.8 vCPU-hours."]}}